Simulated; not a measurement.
{"formula": "AlP", "space_group": "F-43m", "property": "sound speeds, the Debye temperature, and rough estimates of the thermal conductivity", "method": {"name": "Christoffel's equation for sound, starting from the crystal as relaxed in revPBE", "program": "dft", "run_in": "revPBE", "by_quantity": ["Debye temperature, longitudinal speed of sound, transverse speed of sound: revPBE, from the elastic constants"], "in_general": "The elastic constants, from strained cells in the ground state's own method, give the speeds and the Debye temperature. Cahill's model gives the conductivity of a glass, and Slack's formula a rough one for the crystal, with no scattering calculated and the anharmonicity guessed from Poisson's ratio. In our test on 51 measured crystals, with r²SCAN's elastic constants, Slack's was typically off by a factor of 2.6, either way. The ground state's own program gives the stresses. Our own scripts fit the elastic constants to them, and apply the published formulas."}, "structure": {"cell": {"a": 5.535}, "sites": [["Al", "4a", 0, 0, 0], ["P", "4c", 0.25, 0.25, 0.25]], "relaxed_in": "revPBE", "starting_structure": "a measured one from the Crystallography Open Database"}, "values": {"longitudinal_sound_speed_of_a_polycrystal_in_km/s": 7.91, "shear_sound_speed_of_a_polycrystal_in_km/s": 4.54, "Debye_mean_of_the_sound_speeds_in_km/s": 5.01, "highest_sound_speed_in_any_direction_in_km/s": 8.39, "lowest_sound_speed_in_any_direction_in_km/s": 3.77, "acoustic_impedance_of_a_polycrystal_in_MRayl": 18.0, "Debye_temperature_from_the_elastic_constants_in_K": 538, "least_lattice_thermal_conductivity_at_300_K_by_Cahill's_model_in_W/(m_K)": 1.02, "lattice_thermal_conductivity_at_300_K_by_Slack's_formula_in_W/(m_K)": 36.2}, "notes_on_the_results": {"notes": ["Sound, from the elastic constants by the DFT code's revPBE: in a polycrystal 7.91 km/s lengthwise and 4.54 in shear, from a bulk modulus of 79.7 GPa, a shear modulus of 46.8 GPa and a density of 2.27 g/cm³. Its acoustic impedance is 18.0 MRayl.", "The three waves' speeds in km/s are 7.35, 5.14 and 5.14 along a. Over all directions they range from 3.77 to 8.39.", "Debye temperature: 538 K, from a mean speed of 5.01 km/s, which is over the single crystal's directions and weights the slowest waves most.", "Cahill's model gives 1.02 W/(m K) at 300 K for the conductivity that its lattice would have as a glass, which is roughly the least that it could have.", "Slack's formula gives 36 W/(m K) at 300 K, for 2 atoms in the primitive cell and a Grüneisen parameter of 1.52, which is only guessed from Poisson's ratio, 0.25. No scattering of phonons was calculated."]}, "run_times": {"this_calculation": ["revPBE relaxation in a fixed cell for the elastic constants, 2 runs (2 atoms, 432 k-points, 3 steps): 3 to 7 s each on 4 vCPUs (Intel Xeon)."]}}